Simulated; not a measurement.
{"formula": "RbCoCrTe3", "space_group": "P2_1/m", "property": "electric field gradients and quadrupole couplings", "method": {"name": "r²SCAN+rVV10", "program": "dft", "known_error": "In our tests on 74 crystals, none a known magnet or with a U, 83 quadrupole couplings lay typically 10% from the measured ones, but small ones can be far off, and in four salts with nearly degenerate d orbitals Fe's Mössbauer splittings were mostly 1.6 to 3 times too large."}, "notes": ["The gradients are for atoms at rest. Vzz is the tensor's principal value of largest size. A coupling is the size of eQVzz/h, for the isotope's tabulated quadrupole moment Q (Stone, IAEA, INDC(NDS)-0833, 2021). A site's number counts its element's sites in the structure's order.", "Spin–orbit coupling is left out, which can move the gradients at and beside Te. In our tests it moved some heavy elements' by next to nothing, and Bi's in Bi₂Se₃ by over half.", "The gradients are those of the magnetic state, whose order, uneven filling of the orbitals or slight distortion can give a site a gradient or an asymmetry that the structure's symmetry forbids. Where it makes a site's atoms differ, the largest is given. An NQR line leaves out the hyperfine field of that order, which would split it.", "The remaining notes are on the crystal's structure and ground state.", "r²SCAN+rVV10 can give a metal moments that are too large, or that the real one lacks, and can choose the wrong order.", "r²SCAN puts the magnetic metals Cr, Fe and Co too low in energy beside many of their compounds, so this crystal's energy above the hull may be too high."], "caution": "Some of these results are doubtful; see the notes after them.", "structure": {"cell": {"a": 9.527, "b": 3.979, "c": 10.66, "beta": 119.49}, "sites": [["Rb", "2e", 0.0249, 0.25, 0.2446], ["Co", "2e", 0.5073, 0.25, 0.5784], ["Cr", "2e", 0.481, 0.25, 0.1553], ["Te", "2e", 0.3311, 0.25, 0.8607], ["Te", "2e", 0.6823, 0.25, 0.4503], ["Te", "2e", 0.7217, 0.25, 0.8494]], "relaxed_in": "r²SCAN+rVV10", "starting_structure": "a calculated one from the Open Quantum Materials Database"}, "values": {"sites": {"Rb": {"Vzz_1e21_V_per_m2": -3.18, "asymmetry": 0.62, "isotope": "87Rb", "quadrupole_coupling_size_MHz": 10.3, "highest_NQR_line_MHz": 5.46}, "Co": {"Vzz_1e21_V_per_m2": 2.88, "asymmetry": 0.43, "Vzz_axis": "at 55° to its shortest bond (to Co)", "isotope": "59Co", "quadrupole_coupling_size_MHz": 29.3, "highest_NQR_line_MHz": 6.16}, "Cr": {"Vzz_1e21_V_per_m2": 0.6, "asymmetry": 0.22, "isotope": "53Cr", "quadrupole_coupling_size_MHz": 2.17, "highest_NQR_line_MHz": 1.1}, "Te1": {"Vzz_1e21_V_per_m2": -12.2, "asymmetry": 0.43}, "Te2": {"Vzz_1e21_V_per_m2": -15.7, "asymmetry": 0.21}, "Te3": {"Vzz_1e21_V_per_m2": -4.2, "asymmetry": 0.64}}}, "ground_state": {"method": "r²SCAN+rVV10", "program": "dft", "energy_above_hull_meV_per_atom": 40, "magnetic_order": "ferrimagnetic", "kind_of_order_is_decided_in_this_method": false}, "notes_on_the_results": {"notes": ["At Co, a coarser mesh of k-points changes the gradient by 11%.", "By Löwdin's projections, Co's d orbitals hold 7.67 electrons, and dxy + dx²−y² − (dxz + dyz)/2 − dz² is +0.10, with z along the axis of Vzz. These counts move charge from anions to cations, so they compare only between sites with like neighbours, and to about 0.03 electron. A positive imbalance makes Vzz more positive, but uneven p orbitals, which aren't counted, often outweigh it.", "At Rb, Cr, Te1, Te2 and Te3, a coarser mesh of k-points may change the gradient by up to a quarter, or by 0.04 × 10²¹ V/m² where it is small.", "The remaining notes are on the crystal's structure and ground state.", "The magnetic order is undecided, since the lowest states are too close to rank with confidence."]}, "run_times": {"this_property": ["r²SCAN+rVV10 single point with electric field gradients (12 atoms, 528 k-points, spin-polarised): 12 min on 32 vCPUs (Intel Xeon).", "r²SCAN+rVV10 single point with electric field gradients (12 atoms, 270 k-points, spin-polarised): 19 min on 16 vCPUs (Intel Xeon).", "r²SCAN+rVV10 single point (12 atoms, 336 k-points, spin-polarised): 2.5 min on 16 vCPUs (Intel Xeon).", "Together these used 12 vCPU-hours."]}}